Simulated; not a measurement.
{"formula": "ThZn2", "space_group": "P6/mmm", "property": "Bader charges", "method": {"name": "r²SCAN, with Bader's analysis of the density", "program": "our DFT code", "known_error": "In our tests on over 100 crystals, our DFT code's and VASP's mean charges of an element differed by 0.01 e in the median, and by about 0.3 e at most, in perchlorates, where our DFT code's match a calculation with all the electrons."}, "notes": ["A Bader charge is not an oxidation state: in a salt it's usually smaller, and in an alloy it also counts how the atoms share the space.", "Our own script averages the atoms' charges, and gives any maximum of the density on a bond between two like atoms of a non-metal or metalloid to those atoms.", "Electrons between the atoms, as in an electride, count as an atom's unless the density has a maximum there.", "The values leave out spin–orbit coupling.", "The remaining notes are on the crystal's structure and ground state.", "A real form can lie above another if it is made at high pressure or temperature. DFT can also misrank two forms, as r²SCAN puts rutile above anatase, and hcp Co above bcc."], "caution": "The crystal's structure or ground state is in some doubt; see the notes after the results.", "structure": {"cell": {"a": 4.52, "c": 3.633}, "sites": [["Th", "1a", 0, 0, 0], ["Zn", "2d", "1/3", "2/3", 0.5]], "relaxed_in": "r²SCAN", "starting_structure": "a measured one from the Crystallography Open Database"}, "values": {"mean_charges_e": {"Th": 1.41, "Zn": -0.71}, "mean_basin_volumes_Å3": {"Th": 24.9, "Zn": 19.7}}, "ground_state": {"method": "r²SCAN", "program": "our DFT code", "energy_above_hull_meV_per_atom": 22, "magnetic_order": "none"}, "notes_on_the_results": {"notes": ["The remaining notes are on the crystal's structure and ground state.", "The crystal lies 22 meV per atom above another structure of this formula, one built by analogy with a form of ThHg₂, in space group P6_3/mmc."]}, "run_times": {"this_property": ["Our DFT code, r²SCAN single point with Bader charges (3 atoms, 4,050 k-points): 13 s on 4 vCPUs (AMD EPYC)."]}}